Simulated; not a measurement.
{"subject": "Diffusion of one Ru adatom on bare InP(110)", "series": ["Adatoms on bare InP(110), in which the adatom changes", "Ru adatoms on bare faces of compounds and semiconductors, in which the substrate changes"], "substrate": "The cell has In₃₀P₃₀ and one adatom, in 12.49 × 11.77 Å at 90°, and is 24.3 Å high. The slab was cut from the bulk crystal, with 5 atomic layers and a bare, relaxed back. The lowest 2 are held. Its lattice constants are r²SCAN+rVV10's. The clean slab was relaxed in each semilocal method, also from one random shake, which found nothing lower by over 0.02 eV.", "method": {"r²SCAN+rVV10": "Plane-wave PAW in the DFT code, with a cutoff of 450 eV (the middle of a smooth one), 2 × 2 k-points shifted off Γ, Gaussian smearing of 0.01 eV extrapolated to zero, and a dipole correction. Spin is collinear, with a free moment. Each site and saddle is converged to 0.03 eV/Å on DFT's own forces, and each saddle's DFT curvature along its path is negative or nearly zero, unless a doubt says otherwise. Forces had an SCF tolerance of 1e-6 eV an atom, which is looser than the default. Each energy had the default, and the program's search for lower electronic states.", "rev-vdW-DF2": "Converged in the same way in the same cell, with a cutoff of 420 eV. r²SCAN+rVV10's points didn't give its barriers, so it had a search of its own, from those paths.", "PBEsol": "Converged in the same way in the same cell, with a cutoff of 420 eV. It had a search of its own, from r²SCAN+rVV10's paths. Its search took in a site that another search had found, and that proved lower in this method.", "HSE06+D3(BJ)": "Single points on r²SCAN+rVV10's structures, at 420 eV, with the search for lower electronic states. D3 has its published weights, under which its coefficients can jump along a path, so the barriers are HSE06's without it. Only each route's highest saddle was repeated.", "search": "The learned potential PET-MAD-S v1.6.0 and then PET-OMat-S v1.0.0, corrected to this case's 126 r²SCAN+rVV10 points, proposed the structures. From 17 unlike places it found 4 sites and traced 4 paths between sites. Exchange with the surface's atoms isn't covered. Every energy here is DFT's, but which sites a saddle joins, and the stability of each point in other directions, rest on that corrected potential. Further rounds let routes stop at minima beneath the surface that lie above the lowest site, but DFT converged no lower route, so the sites and routes are the earlier rounds'.", "left_out": "The energies have no zero-point or thermal part, and no spin–orbit coupling. The cell is neutral, and the surface has no defects but those named."}, "known_errors": ["Against 87 measured barriers on flat faces, mostly of metals, r²SCAN+rVV10's median error is 26% (0.08 eV), more often too high than too low, which misses our mark of 20%. Between cases that share an adatom or a substrate and differ by over 0.1 eV, it has the right order in 169 of 186 pairs, with a mean error of 47% of the mean difference. The measurements have errors too, and those of different laboratories sometimes differ severalfold. Only 9 of them aren't on metals (Ge(001), Si(001), TiO2(110), graphene), and there the median error is 31% (0.09 eV), or 26% in PBEsol.", "Against 26 measured adsorption energies of metal atoms, nearly all on metals, r²SCAN+rVV10's median error is 26% (0.53 eV; always guessing the measured median gives 15%), and it binds too strongly in 21. That misses our mark of 10%.", "A harder search from other starts, begun on another potential, was made for 19 random cases of this sort (4 slower ones, on the less symmetric faces above all, had not ended, and may do worse). It changed 1 of 18 barriers by over 0.03 eV (+0.12 eV), and 3 more had a value in only one of the searches. Rearranged structures are only met by chance, and it met one over 0.1 eV below the usual search's lowest in 4 of those cases. In one its lowest site was 0.1 eV (3%) lower.", "Thicker or wider slabs of this sort weren't tried with an adatom."], "meanings": "An adsorption energy is from the clean slab and the free atom, and is negative where the atom binds. A barrier for hopping is the highest saddle on the lowest route that was found from the adatom's lowest site to a copy of it, less that site's energy. A structure counts as rearranged, and not as a site, if an atom of the slab has left its place, or if the adatom lies over 2 Å below where it would touch the slab from above (by covalent radii).", "doubts": ["Some of these results are doubtful; see the notes after them."], "energies_eV": {"barrier for hopping, in the easiest direction": {"r²SCAN+rVV10": 0.458, "rev-vdW-DF2": 0.627, "HSE06": 0.382}, "barrier for hopping, in any other direction": {"r²SCAN+rVV10": 1.472, "rev-vdW-DF2": 1.732, "HSE06": 1.081}, "adsorption energy": {"r²SCAN+rVV10": -3.97, "rev-vdW-DF2": -4.523, "PBEsol": -5.102, "HSE06+D3(BJ)": -3.459}, "adsorption energy in the rearranged structure": {"r²SCAN+rVV10": -4.896}}, "not_found": ["The barrier for hopping in the easiest direction isn't given in PBEsol, as its route runs below the site from which it starts.", "The barrier for hopping in any other direction isn't given in PBEsol, as its route runs below the site from which it starts."], "agreement_between_methods": ["The barrier for hopping spans 0.245 eV among these 3 methods, or 50% of their mean size.", "The adsorption energy spans 1.643 eV among these 4 methods, or 39% of their mean size.", "They agree on the sign of each energy that more than one of them gives."], "routes_in_r²SCAN+rVV10": {"barrier for hopping, in the easiest direction": "The route runs along the [1-10] chains. On the corrected potential the route has 2 moves, of 2.6 and 2.6 Å, and advances by (4.2, 0.0) Å.", "barrier for hopping, in any other direction": "The route runs across the [1-10] chains. On the corrected potential the route has 4 moves, of 2.6, 2.2, 2.4 and 2.4 Å, and advances by (4.2, 5.9) Å."}, "sites_and_saddles_in_r²SCAN+rVV10": {"lowest site": {"nearest_neighbours_A": "1 P at 2.29, 2 P at 2.50, 2 In at 2.66, 1 In at 2.89", "height_over_the_clean_slab's_outermost_atom_A": -0.72, "most_displaced_atom_of_the_slab": "In, by 0.34 Å", "adatom's_Bader_charge_e": -0.09, "adatom's_Hirshfeld_moment_muB": 1.35, "cell's_moment_muB": 2.0, "highest_filled_and_lowest_empty_level_at_the_sampled_k_points_from_the_vacuum_eV": {"r²SCAN+rVV10": [-5.01, -4.3], "HSE06+D3(BJ)": [-5.24, -3.87]}, "atoms_around_the_adatom_A": "Ru 0.00 0.00 0.00; P 0.00 1.53 -1.70; P 1.91 -1.34 0.89; P -1.91 -1.34 0.89; In 2.12 -0.11 -1.61; In -2.12 -0.12 -1.61; In 0.00 -2.87 0.26; In 0.00 3.17 0.23"}, "saddle of the hop in the easiest direction": {"energy_over_the_lowest_site_eV": 0.458, "nearest_neighbours_A": "1 P at 2.27, 1 P at 2.44, 1 In at 2.66, 1 In at 2.71", "height_over_the_clean_slab's_outermost_atom_A": -0.34, "most_displaced_atom_of_the_slab": "In, by 0.49 Å", "adatom's_Bader_charge_e": -0.02, "adatom's_Hirshfeld_moment_muB": 1.53, "cell's_moment_muB": 2.0, "highest_filled_and_lowest_empty_level_at_the_sampled_k_points_from_the_vacuum_eV": {"r²SCAN+rVV10": [-4.88, -4.01], "HSE06+D3(BJ)": [-5.13, -3.57]}, "adatom's_rough_share_of_the_motion_along_the_path": 0.63, "atoms_around_the_adatom_A": "Ru 0.00 0.00 0.00; P -1.19 0.26 -1.91; P 0.85 -2.27 0.24; In -1.50 2.19 0.09; In 1.04 -1.22 -2.18; In 2.67 1.88 -0.26; P 0.75 3.37 0.39; P 3.06 0.27 -2.15; In -1.24 -3.61 -0.30; In -3.28 -1.19 -1.89; P -3.33 -2.42 0.37"}, "saddle of the hop in another direction": {"energy_over_the_lowest_site_eV": 1.472, "nearest_neighbours_A": "1 P at 2.16, 1 In at 2.57", "height_over_the_clean_slab's_outermost_atom_A": 1.64, "most_displaced_atom_of_the_slab": "In, by 0.40 Å", "adatom's_Bader_charge_e": -0.03, "adatom's_Hirshfeld_moment_muB": 1.76, "cell's_moment_muB": 2.0, "highest_filled_and_lowest_empty_level_at_the_sampled_k_points_from_the_vacuum_eV": {"r²SCAN+rVV10": [-4.5, -3.45], "HSE06+D3(BJ)": [-4.9, -3.25]}, "adatom's_rough_share_of_the_motion_along_the_path": 0.92, "atoms_around_the_adatom_A": "Ru 0.00 0.00 0.00; P 1.20 0.59 -1.69; In -1.14 -1.03 -2.05; P -3.12 0.52 -1.65; In 3.25 -0.76 -2.24; In 0.96 1.83 -3.92"}, "other site 1": {"energy_over_the_lowest_site_eV": 0.123, "nearest_neighbours_A": "1 P at 2.50, 1 In at 2.72, 2 In at 2.73, 2 P at 2.83", "height_over_the_clean_slab's_outermost_atom_A": -0.4, "most_displaced_atom_of_the_slab": "In, by 0.36 Å", "adatom's_Bader_charge_e": 0.02, "adatom's_Hirshfeld_moment_muB": 1.62, "cell's_moment_muB": 2.0, "highest_filled_and_lowest_empty_level_at_the_sampled_k_points_from_the_vacuum_eV": {"r²SCAN+rVV10": [-4.93, -4.06]}, "atoms_around_the_adatom_A": "Ru 0.00 0.00 0.00; P 0.00 -2.48 0.29; In 0.00 -1.62 -2.19; In 2.16 1.67 -0.06; In -2.16 1.67 -0.06; P -2.03 -0.05 -1.97; P 2.03 -0.05 -1.97; P 0.00 2.90 0.44"}, "rearranged structure": {"energy_over_the_lowest_site_eV": -0.926, "nearest_neighbours_A": "1 P at 2.23, 2 P at 2.25, 1 In at 2.75", "height_over_the_clean_slab's_outermost_atom_A": -0.45, "most_displaced_atom_of_the_slab": "In, by 3.24 Å, with its neighbours 1 Ru at 2.75 Å", "adatom's_Bader_charge_e": -0.06, "adatom's_Hirshfeld_moment_muB": 0.0, "highest_filled_and_lowest_empty_level_at_the_sampled_k_points_from_the_vacuum_eV": {"r²SCAN+rVV10": [-4.74, -4.0]}, "atoms_around_the_adatom_A": "Ru 0.00 0.00 0.00; P 0.00 -1.25 -1.84; P -1.79 1.32 0.34; P 1.79 1.32 0.34; In 0.00 -2.15 1.71; In -2.05 2.85 -1.73; In 2.06 2.85 -1.73; In 2.03 -2.86 -1.83; In -2.03 -2.86 -1.83; In 0.00 0.11 -3.97; In 4.12 0.41 -0.18; In -4.12 0.41 -0.18"}}, "in_the_other_searches": {"rev-vdW-DF2": {"lowest site": {"nearest_neighbours_A": "2 P at 2.31, 1 P at 2.35, 1 In at 2.79, 2 In at 2.82", "size_of_the_adatom's_moment_muB": 0.94}, "saddle of the easiest hop": {"nearest_neighbours_A": "1 P at 2.25, 1 P at 2.36, 1 In at 2.67, 1 In at 2.69", "size_of_the_adatom's_moment_muB": 1.3}}, "PBEsol": {"lowest site": {"nearest_neighbours_A": "1 P at 2.31, 2 P at 2.34, 2 In at 2.77, 1 In at 2.81", "size_of_the_adatom's_moment_muB": 0.96}, "saddle of the easiest hop": {"nearest_neighbours_A": "1 P at 2.22, 1 P at 2.34, 1 In at 2.65, 1 In at 2.66", "size_of_the_adatom's_moment_muB": 1.25}}}, "clean_surface": {"band_edges_on_a_Γ_centred_2x2_mesh_from_the_vacuum_eV": {"r²SCAN+rVV10": [-5.41, -4.07], "HSE06+D3(BJ)": [-5.6, -3.91]}, "the_same_at_the_k_points_of_the_adatom's_runs,_which_can_miss_the_edges": {"r²SCAN+rVV10": [-5.66, -3.79], "HSE06+D3(BJ)": [-5.86, -3.61]}}, "free_atom": {"moment_muB": {"r²SCAN+rVV10": 4.0, "rev-vdW-DF2": 4.0, "PBEsol": 4.0, "HSE06+D3(BJ)": 4.0}}, "notes_on_the_results": {"doubts": ["The search met a structure in which the atom has gone beneath the surface, or displaced or reacted with its atoms, and which is 0.93 eV lower in r²SCAN+rVV10, 0.41 eV lower in rev-vdW-DF2 and 0.58 eV lower in PBEsol. So any barriers are those of a metastable adatom, and the barrier to that structure, which wasn't calculated, may be lower.", "In r²SCAN+rVV10 and rev-vdW-DF2 a path between sites that is lower than the hop leads down into a rearranged structure, on the corrected potential. It wasn't counted as a hop, so the atom may well sink or react before it hops, and no rates are given.", "At the lowest site the atom lies within the top layers, with six or more of their atoms around it, so it is no ordinary adatom.", "In PBEsol the spin differs between a site and its saddle. The barrier assumes that it changes freely, and a crossing of the two states elsewhere on the path could lie higher."]}, "run_times": ["r²SCAN+rVV10 relaxation of a clean slab (60 atoms): 77 s on 16 vCPUs (AMD EPYC).", "search for sites and paths on the learned potential PET-MAD-S v1.6.0 (61 atoms): 373 s on 8 vCPUs (AMD EPYC).", "r²SCAN+rVV10 single points that steer the search in the DFT code, 21 runs (61 atoms): 71 to 887 s each on 16 vCPUs (AMD EPYC, Intel Xeon).", "search for sites and paths on the learned potential PET-OMat-S v1.0.0, corrected to the DFT points so far, 15 runs (61 atoms): 137 to 1,966 s each on 8 vCPUs (AMD EPYC, Intel Xeon).", "r²SCAN+rVV10 points that settle a minimum, and its search for lower states, in the DFT code, 8 runs (61 atoms): 268 to 986 s each on 16 vCPUs (AMD EPYC, Intel Xeon).", "r²SCAN+rVV10 points that settle a saddle, and its search for lower states, in the DFT code, 8 runs (61 atoms): 388 to 1,535 s each on 16 vCPUs (AMD EPYC, Intel Xeon).", "search for sites and paths on the learned potential PET-OMat-S v1.0.0, corrected to the DFT points so far, 3 runs (61 atoms): 665 to 1,221 s each on 16 vCPUs (AMD EPYC, Intel Xeon).", "r²SCAN+rVV10 single point of a clean slab, with the search for lower states, in the DFT code (60 atoms): 274 s on 16 vCPUs (Intel Xeon).", "r²SCAN+rVV10 states of a free atom in the DFT code (1 atoms): 40 s on 8 vCPUs (AMD EPYC).", "r²SCAN+rVV10 single point of a clean slab, for its band edges, in the DFT code (60 atoms): 9 s on one H200.", "r²SCAN+rVV10 single points for the adatom's vibrations in the DFT code, 3 runs (61 atoms): 201 to 295 s each on 16 vCPUs (AMD EPYC, Intel Xeon).", "rev-vdW-DF2 relaxation of a clean slab, 2 runs (60 atoms): 17 to 62 s each on 16 vCPUs (AMD EPYC).", "rev-vdW-DF2 single point of a clean slab, with the search for lower states, in the DFT code (60 atoms): 73 s on 16 vCPUs (AMD EPYC).", "rev-vdW-DF2 states of a free atom in the DFT code (1 atoms): 24 s on 8 vCPUs (AMD EPYC).", "rev-vdW-DF2 points that settle a minimum, and its search for lower states, in the DFT code, 2 runs (61 atoms): 323 to 472 s each on 16 vCPUs (AMD EPYC, Intel Xeon).", "rev-vdW-DF2 points that settle a saddle, and its search for lower states, in the DFT code, 2 runs (61 atoms): 200 to 257 s each on 16 vCPUs (AMD EPYC, Intel Xeon).", "rev-vdW-DF2 single points that steer the search in the DFT code, 3 runs (61 atoms): 55 to 108 s each on 16 vCPUs (AMD EPYC, Intel Xeon).", "PBEsol relaxation of a clean slab, 2 runs (60 atoms): 11 to 44 s each on 16 vCPUs (AMD EPYC).", "PBEsol single point of a clean slab, with the search for lower states, in the DFT code (60 atoms): 38 s on 16 vCPUs (AMD EPYC).", "PBEsol states of a free atom in the DFT code (1 atoms): 14 s on 8 vCPUs (AMD EPYC).", "PBEsol points that settle a minimum, and its search for lower states, in the DFT code, 2 runs (61 atoms): 279 to 666 s each on 16 vCPUs (Intel Xeon).", "PBEsol points that settle a saddle, and its search for lower states, in the DFT code, 3 runs (61 atoms): 167 to 301 s each on 16 vCPUs (AMD EPYC, Intel Xeon).", "PBEsol single points that steer the search in the DFT code, 8 runs (61 atoms): 59 to 146 s each on 16 vCPUs (AMD EPYC, Intel Xeon).", "HSE06+D3(BJ) single point of a clean slab, with the search for lower states, in the DFT code (60 atoms): 29 s on one H200.", "HSE06+D3(BJ) states of a free atom in the DFT code (1 atoms): 29 s on 8 vCPUs (AMD EPYC).", "HSE06+D3(BJ) single point of a clean slab, for its band edges, in the DFT code (60 atoms): 9 s on one H200.", "HSE06+D3(BJ) single points, with the search for lower states, in the DFT code (61 atoms): 107 s on one H200.", "r²SCAN+rVV10 points that settle a minimum, and its search for lower states, in the DFT code (61 atoms): 42 s on one H100.", "rev-vdW-DF2 points that settle a minimum, and its search for lower states, in the DFT code (61 atoms): 66 s on one H100.", "PBEsol points that settle a minimum, and its search for lower states, in the DFT code (61 atoms): 37 s on one H100.", "PBEsol single points that steer the search in the DFT code, 8 runs (61 atoms): 10 to 22 s each on one H100.", "PBEsol points that settle a saddle, and its search for lower states, in the DFT code (61 atoms): 45 s on one H100."]}